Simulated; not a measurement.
{"formula": "Zr2WPd", "space_group": "P4/mmm", "property": "relaxed structure and formation energy", "method": {"name": "r²SCAN", "program": "our DFT code", "known_error": "On alloys and other crystals with few anions or none in our tests, it missed measured formation enthalpies by 0.05 eV per atom and volumes by 1.5% on average. Its competing phases and elements may have used any of our builds. Put on one zero, their energies agreed within 0.13 meV per atom in nine of ten, but about one magnetic run in fifty ended in another state."}, "notes": ["A learned potential took the relaxation's first steps, and DFT finished it. No distortion of lower symmetry was looked for, except any that an order of spins or orbitals brings, so the crystal may be unstable against one.", "The values with spin–orbit coupling rest on a further run, with no atom moved. All the others leave it out. In our tests on six compounds, our DFT code and VASP differed by 0.01 eV per atom on average in the coupling's effect on the formation energy.", "The hull is built from a list of measured and predicted phases of these elements, in the same method. Most of those were relaxed by a learned potential and then loosely by DFT, which in a few left the potential's cell as it was.", "In our tests the cohesive energies of 22 transition metals missed by 0.4 eV per atom on average, and a compound carries its elements' errors in proportion.", "The states at the Fermi level are averaged over about 0.1 eV.", "The formation energy is relative to ω-Zr (lower in r²SCAN than its usual form), bcc W and fcc Pd (ferromagnetic in r²SCAN, unlike the real metal; the moments lower that metal by about 10 meV per Pd atom).", "Our list of phases has no other structure of this formula, so none was compared."], "structure": {"cell": {"a": 3.344, "c": 6.663}, "sites": [["Zr", "2g", 0, 0, 0.2417], ["W", "1c", 0.5, 0.5, 0], ["Pd", "1d", 0.5, 0.5, 0.5]], "relaxed_in": "r²SCAN", "before_relaxation": {"source": "a calculated one from the Alexandria database", "space_group": "P4/mmm", "cell": {"a": 3.355, "c": 6.723}, "sites": [["Zr", "2g", 0, 0, 0.2411], ["W", "1c", 0.5, 0.5, 0], ["Pd", "1d", 0.5, 0.5, 0.5]]}}, "values": {"formation_energy_eV_per_atom": -0.305, "energy_above_hull_meV_per_atom": 100, "cohesive_energy_eV_per_atom": 6.17, "band_gap_eV": 0.0, "states_at_fermi_level_per_eV_per_atom": 0.62, "unenhanced_sommerfeld_coefficient_mJ_per_K2_per_mol_of_atoms": 1.46, "density_g_per_cm3": 10.53, "volume_Å3_per_atom": 18.63, "magnetic_order": "none", "formation_energy_with_spin_orbit_eV_per_atom": -0.291, "band_gap_with_spin_orbit_eV": 0.0, "states_at_fermi_level_with_spin_orbit_per_eV_per_atom": 0.63, "dimensions_of_bonding": 3, "is_polar": false, "nearest_neighbours_Å": {"Zr–W": 2.86, "Zr–Pd": 2.92}, "neighbours": {"Zr": "4 W at 2.86 Å, 4 Pd at 2.92 Å and 6 Zr (1 at 3.22, 4 at 3.34 and 1 at 3.44 Å)", "W": "8 Zr at 2.86 Å, 2 Pd at 3.33 Å and 4 W at 3.34 Å", "Pd": "8 Zr at 2.92 Å, 2 W at 3.33 Å and 4 Pd at 3.34 Å"}, "lowest_mixture_of_other_formulas": [{"formula": "Zr2Pd", "space_group": "I4/mmm", "share_of_atoms": 0.375, "formation_energy_eV_per_atom": -0.49, "structure_is_from": "the Materials Project"}, {"formula": "ZrW2", "space_group": "Fd-3m", "share_of_atoms": 0.375, "formation_energy_eV_per_atom": -0.135, "structure_is_from": "the Materials Project"}, {"formula": "ZrPd", "space_group": "Cmcm", "share_of_atoms": 0.25, "formation_energy_eV_per_atom": -0.68, "structure_is_from": "the Materials Project"}], "energy_above_that_mixture_meV_per_atom": 100}, "notes_on_the_results": {"notes": ["No lower state came from starting with parallel or opposed spins."]}, "run_times": {"relaxation_and_ground_state": ["The learned potential PET-MAD, first guess at the structure, which DFT may not use (4 atoms): 9 s on 4 vCPUs (AMD EPYC).", "Our DFT code, r²SCAN single point, 11 runs: from 5 s (4 atoms, 486 k-points, light settings) to 22 s (8 atoms, 256 k-points, spin-polarised, light settings) on 4 vCPUs (Intel Xeon), summing to 1.9 min.", "Our DFT code, r²SCAN relaxation (4 atoms, 486 k-points, 5 steps): 15 s on 4 vCPUs (Intel Xeon).", "Our DFT code, r²SCAN relaxation (4 atoms, 2,744 k-points, 4 steps): 11 s on 16 vCPUs (Intel Xeon).", "Our DFT code, r²SCAN single point with band energies (4 atoms, 576 k-points, bands at 270 k-points): 20 s on 4 vCPUs (Intel Xeon).", "Our DFT code, r²SCAN single point with density of states (4 atoms, 1,728 k-points): 16 s on 4 vCPUs (Intel Xeon).", "Our DFT code, r²SCAN+SOC single point with density of states (4 atoms, 1,728 k-points): 19 s on 16 vCPUs (Intel Xeon).", "Together these used 20 vCPU-minutes."]}}